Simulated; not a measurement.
{"property": "binding energies and charge levels of a defect pair", "host": "4H-SiC", "formula": "SiC", "space_group": "P6_3mc", "defect": "S on a site of C next to Si on a site of C", "symbol": "S_C–Si_C", "method": "The defects' values and the gaps are calculated by DFT, and not measured. The main ones are the hybrid HSE06's, with r²SCAN's beside them where those were obtained. The program is the DFT code, a plane-wave PAW code, at 420 eV, with one mean-value k-point in each supercell. In every functional the cell is held at r²SCAN's lattice, and the host's sites and the distances between them are r²SCAN's. At each charge r²SCAN relaxed many starts in the small cell (sites, bonds made or broken, spins and random moves), and the best of those in the main cell. HSE06 then relaxed the best few at the charges that might be stable, with further starts where a carrier might settle on one atom. In the main cell the lowest states' energies add r²SCAN's change from that k-point to a 2×2×2 mesh. Charged cells have Kumagai and Oba's correction (Phys. Rev. B 89, 195205), by our own code, with the static permittivity. Band edges are the perfect crystal's in the same functional, a hybrid's from a coarse mesh plus r²SCAN's change to a fine one, and they aren't shifted to the measured gap. As a check of the size, r²SCAN's lowest structures were relaxed again in the large cell. There is no spin–orbit coupling, dispersion term or vibrational energy. Each run's spin is collinear and fixed. Open shells with no net spin were tried only on dangling bonds in a covalent crystal, or where some moments had turned over by themselves. Holes on separate anions were mostly tried only with parallel spins, so their net spin is undecided.", "known_error": "Against 60 measured levels of pairs, most of them in Si and none a deep one in an oxide, this method's HSE06 missed by 0.09 eV on average and by at most 0.42, so close levels or spins may be in the wrong order, and 14 of the 60 came out metastable or at or beyond a band's edge. Against 18 measured binding energies HSE06 missed by 0.21 eV on average and by at most 0.74, nearly always binding too strongly. Other functionals' values weren't checked against measurements. Levels in wide-gap oxides and nitrides are probably less sure, since they move with the share of exact exchange. The large cell moved about 95% of r²SCAN's levels and bindings by 0.09 eV or less, though it tends to move a layered host's further. Searching 61 defects again, with three times the random moves, found a lower state in HSE06 for 5 of them, by 0.2 to 0.5 eV, and at 7 of 183 stable charges.", "definitions": "The two parts are nearest neighbours of their kinds of site, and an interstitial lies beside its partner or on an atom beside it. A binding energy is the separate parts' energy less the pair's, so it's positive where they attract. At a fixed charge the parts share it in the cheapest way that their counted states allow, which may leave a hole (h⁺) or an electron (e⁻) to the crystal. At a given Fermi level each has its own stable charge, and electrons come and go at that level. A neutral defect is the lowest of its neutral state and its charged ones with their carriers given to the crystal, at the band's edge or self-trapped. Each charge has the lowest sites, shape and spin that were found for it, so a level may join states on unlike sites. Levels are thermodynamic. Stable charges, structures and unlabelled values are HSE06's. A level at or just beyond an edge is of a localised state, and may lie inside the real gap, above all where HSE06's is too narrow. Another functional's values are for the same charges, from its own valence band, and may lie outside its own gap. They're left out where no such state was obtained in it, or its lowest isn't counted. A state isn't counted if a carrier has over 30% of its weight spread on the far half of the atoms, so shallow, hydrogen-like levels are missing, and such a donor or acceptor shows as charged across the gap. Nor is one in which the host breaks down at an extreme charge, by joining its anions with more holes than the parts bring or by further atoms leaving their sites, though most that have a milder charge's shape do count, as do most pairs with v_O at +2. Such states weren't searched in full. A state's energy is its cell's less the perfect cell's, with its electrons exchanged at the valence band's top and no reservoir for its atoms. Its nearest atoms are in Å from its middle. An atom's moment is the spin in its share of the cell, which can be a neighbour's dangling bond's. A small v is a vacancy.", "notes_with_values_in_HSE06_unless_they_name_another_method": [], "band_gap_eV": {"HSE06": 3.14, "r2SCAN": 2.6}, "binding_energies": {"at_fixed_charge": [{"reaction": "S_C(+2) + Si_C(0) → S_C–Si_C(+2)", "binding_eV": {"HSE06": -0.01, "r2SCAN": -0.02, "r2SCAN_in_the_large_cell": 0.03}}, {"reaction": "S_C(+1) + Si_C(0) → S_C–Si_C(+1)", "binding_eV": {"HSE06": -0.03, "r2SCAN": -0.03, "r2SCAN_in_the_large_cell": 0.0}}, {"reaction": "S_C(0) + Si_C(0) → S_C–Si_C(0)", "binding_eV": {"HSE06": -0.02, "r2SCAN": -0.02, "r2SCAN_in_the_large_cell": 0.0}}], "by_fermi_level_in_HSE06": [{"fermi_level": "the valence band's top", "reaction": "S_C(+2) + Si_C(+1) + e⁻ → S_C–Si_C(+2)", "binding_eV": {"HSE06": -0.31}}, {"fermi_level": "mid-gap", "reaction": "S_C(+2) + Si_C(0) → S_C–Si_C(+2)", "binding_eV": {"HSE06": -0.01}}, {"fermi_level": "the conduction band's bottom", "reaction": "S_C(0) + Si_C(0) → S_C–Si_C(0)", "binding_eV": {"HSE06": -0.02}}], "between_neutral_defects_in_HSE06": {"binding_eV": {"HSE06": -0.02}, "with_their_carriers_in_the_crystal": []}}, "stable_charges_in_HSE06": [2, 1, 0], "charge_transition_levels": [{"transition": "(+2/+1)", "above_valence_band_eV": {"HSE06": 2.6, "r2SCAN": 2.09, "r2SCAN_in_the_large_cell": 2.11}, "below_conduction_band_in_HSE06_eV": 0.54}, {"transition": "(+1/0)", "above_valence_band_eV": {"HSE06": 2.76, "r2SCAN": 2.34, "r2SCAN_in_the_large_cell": 2.33}, "below_conduction_band_in_HSE06_eV": 0.38}], "parts_alone": {"S_C": {"stable_charges_in_HSE06": [2, 1, 0], "charge_transition_levels": [{"transition": "(+2/+1)", "above_valence_band_eV": {"HSE06": 2.57, "r2SCAN": 2.08, "r2SCAN_in_the_large_cell": 2.08}, "below_conduction_band_in_HSE06_eV": 0.57}, {"transition": "(+1/0)", "above_valence_band_eV": {"HSE06": 2.77, "r2SCAN": 2.35, "r2SCAN_in_the_large_cell": 2.34}, "below_conduction_band_in_HSE06_eV": 0.37}]}, "Si_C": {"stable_charges_in_HSE06": [1, 0], "charge_transition_levels": [{"transition": "(+1/0)", "above_valence_band_eV": {"HSE06": 0.3, "r2SCAN": 0.05, "r2SCAN_in_the_large_cell": 0.07}, "below_conduction_band_in_HSE06_eV": 2.84}]}}, "states": [{"method": "HSE06, with r²SCAN's change to the finer mesh in its energy", "charge": 4, "stable_for_fermi_levels_eV": null, "net_spin_μB": 2, "structure": "One S lies on a 4-fold site of C, with 4 Si at 2.16 to 2.19 Å. One Si lies on a 4-fold site of C, with 4 Si at 2.16 to 2.24 Å. Those two atoms are 3.12 Å apart. Its largest moments, in μB, are 0.48 on Si, 0.10 on Si and 0.10 on Si.", "energy_eV": {"HSE06": -1032.683}, "of_which_Kumagai_Oba_correction_eV": 2.974}, {"method": "HSE06, with r²SCAN's change to the finer mesh in its energy", "charge": 3, "stable_for_fermi_levels_eV": null, "net_spin_μB": 1, "structure": "One Si lies on a 4-fold site of C, with 4 Si at 2.16 to 2.25 Å. One S lies on a 4-fold site of C, with 4 Si at 2.18 to 2.22 Å. Those two atoms are 3.09 Å apart. Its largest moments, in μB, are 0.28 on Si and 0.14 on Si.", "energy_eV": {"HSE06": -1033.499}, "of_which_Kumagai_Oba_correction_eV": 1.795}, {"method": "HSE06, with r²SCAN's change to the finer mesh in its energy", "charge": 2, "stable_for_fermi_levels_eV": [0.0, 2.6], "net_spin_μB": 0, "structure": "One Si lies on a 4-fold site of C, with 4 Si at 2.14 to 2.16 Å. One S lies on a 4-fold site of C, with 4 Si at 2.16 to 2.21 Å. Those two atoms are 3.13 Å apart.", "energy_eV": {"HSE06": -1033.901}, "of_which_Kumagai_Oba_correction_eV": 0.897, "nearest_atoms": ["Si -0.80 1.34 -0.01", "S 0.80 -1.34 0.01", "Si 1.01 0.64 0.88", "Si -0.75 1.35 -2.16", "Si -2.52 0.32 0.78", "Si -0.75 3.36 0.76", "Si 2.56 -2.35 0.76", "Si -1.00 -2.35 0.77", "Si 0.79 -1.32 -2.20"]}, {"method": "HSE06, with r²SCAN's change to the finer mesh in its energy", "charge": 1, "stable_for_fermi_levels_eV": [2.6, 2.76], "net_spin_μB": 1, "structure": "One S lies on a 4-fold site of C, with 4 Si at 2.16 to 2.31 Å. One Si lies on a 4-fold site of C, with 4 Si at 2.14 to 2.16 Å. Those two atoms are 3.21 Å apart. Its largest moments, in μB, are 0.25 on Si.", "energy_eV": {"HSE06": -1031.306}, "of_which_Kumagai_Oba_correction_eV": 0.314, "nearest_atoms": ["S 0.80 0.48 1.30", "Si -0.80 -0.48 -1.30", "Si 1.01 0.56 -0.86", "Si -2.53 0.55 -0.56", "Si -0.77 -2.50 -0.56", "Si 2.55 -0.59 1.97", "Si -0.77 -0.46 -3.46", "Si -1.00 -0.60 1.94", "Si 0.78 2.67 2.05"]}, {"method": "HSE06, with r²SCAN's change to the finer mesh in its energy", "charge": 0, "stable_for_fermi_levels_eV": [2.76, 3.14], "net_spin_μB": 0, "structure": "One S lies on a 4-fold site of C, with 4 Si at 2.14 to 2.47 Å. One Si lies on a 4-fold site of C, with 4 Si at 2.14 to 2.16 Å. Those two atoms are 3.22 Å apart. Of the host's other atoms, these have drawn together: Si–Si from 3.08 to 2.50 Å, Si–Si from 3.08 to 2.52 Å and Si–Si from 3.08 to 2.51 Å.", "energy_eV": {"HSE06": -1028.549}, "of_which_Kumagai_Oba_correction_eV": 0, "nearest_atoms": ["S 0.80 0.49 1.31", "Si -0.80 -0.49 -1.31", "Si 1.01 0.55 -0.83", "Si 2.53 -0.60 1.95", "Si -2.53 0.54 -0.57", "Si -0.77 -2.51 -0.57", "Si -0.77 -0.47 -3.47", "Si -0.98 -0.61 1.92", "Si 0.77 2.83 2.10"], "next_state_found": {"method": "HSE06, with r²SCAN's change to the finer mesh in its energy", "higher_by_eV": {"HSE06": 0.24}, "net_spin_μB": 0, "structure": "One S lies on a 4-fold site of C, with 4 Si at 2.14 to 2.55 Å. One Si lies on a 4-fold site of C, with 4 Si at 2.11 to 2.16 Å. Those two atoms are 3.03 Å apart. Of the host's other atoms, these have drawn together: Si–Si from 3.08 to 2.42 Å and Si–Si from 3.08 to 2.46 Å."}}, {"method": "HSE06, with r²SCAN's change to the finer mesh in its energy", "charge": -1, "stable_for_fermi_levels_eV": null, "net_spin_μB": 1, "structure": "One Si lies on a 4-fold site of C, with 4 Si at 2.14 to 2.16 Å. One S lies on a 4-fold site of C, with 4 Si at 2.14 to 2.47 Å. Those two atoms are 3.19 Å apart. Of the host's other atoms, these have drawn together: Si–Si from 3.08 to 2.52 Å, Si–Si from 3.08 to 2.51 Å and Si–Si from 3.08 to 2.52 Å. Its largest moments, in μB, are 0.19 on Si.", "energy_eV": {"HSE06": -1025.218}, "of_which_Kumagai_Oba_correction_eV": -0.046}, {"method": "HSE06, with r²SCAN's change to the finer mesh in its energy", "charge": -2, "stable_for_fermi_levels_eV": null, "net_spin_μB": 0, "structure": "One S lies on a 4-fold site of C, with 4 Si at 2.12 to 2.49 Å. One Si lies on a 4-fold site of C, with 4 Si at 2.15 to 2.16 Å. Those two atoms are 3.19 Å apart. Of the host's other atoms, these have drawn together: Si–Si from 3.08 to 2.52 Å, Si–Si from 3.08 to 2.54 Å, Si–Si from 3.08 to 2.53 Å, Si–Si from 3.08 to 2.54 Å and Si–Si from 3.08 to 2.54 Å, and 1 more pairs.", "energy_eV": {"HSE06": -1021.786}, "of_which_Kumagai_Oba_correction_eV": 0.183}], "search": {"charges_tried": [-2, -1, 0, 1, 2, 3, 4], "r2SCAN_relaxations_in_the_small_cell": 345, "r2SCAN_relaxations_in_the_main_cell": 23, "HSE06_relaxations": 12}, "host_crystal": {"lattice": "relaxed in r²SCAN", "primitive_cell_Å": ["3.0775 0.0000 0.0000", "-1.5388 2.6652 0.0000", "0.0000 0.0000 10.0765"], "atoms_Å": ["Si 0.0000 0.0000 10.0762", "Si 0.0000 0.0000 5.0380", "Si 0.0000 1.7768 2.5194", "Si 1.5388 0.8884 7.5577", "C 0.0000 0.0000 1.8885", "C 0.0000 0.0000 6.9268", "C 0.0000 1.7768 4.4143", "C 1.5388 0.8884 9.4526"], "static_permittivity_in_r2SCAN_xx_yy_zz": [9.7, 9.7, 10.4], "supercells": {"small": {"atoms": 96, "nearest_image_Å": 10.7}, "main": {"atoms": 160, "nearest_image_Å": 12.3, "matrix": [[0, 4, 0], [2, -1, -1], [-5, -2, 0]], "k_point": [0.188, 0.145, 0.25]}, "large": {"atoms": 320, "nearest_image_Å": 15.9}}}, "run_times": ["search of many r²SCAN relaxations, four at a time, in the small cell, 10 runs (96 atoms): 532 to 1,017 s each on 16 vCPUs (AMD EPYC, Intel Xeon).", "r²SCAN relaxation, in the main cell, 24 runs: 28 to 183 s each on 8 vCPUs (AMD EPYC, Intel Xeon).", "HSE06 band edges, in the primitive cell (8 atoms): 8 s on 32 vCPUs (AMD EPYC).", "r²SCAN band edges, in the primitive cell, 2 runs (8 atoms): 6 to 10 s each on 32 vCPUs (AMD EPYC).", "HSE06 relaxation, in the main cell, 13 runs: 5 to 10 s each on one H100.", "r²SCAN single point, in the main cell on 2×2×2 k-points, 21 runs: 35 to 121 s each on 16 vCPUs (AMD EPYC, Intel Xeon).", "r²SCAN single point, in the main cell, 10 runs: 20 to 55 s each on 8 vCPUs (AMD EPYC).", "r²SCAN relaxation, in the large cell: 31 s on 32 vCPUs (AMD EPYC).", "r²SCAN relaxation, in the large cell, 4 runs: 4 to 7 s each on one H100."]}